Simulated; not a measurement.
{"formula": "LaAsO3", "space_group": "P2_1/m", "property": "Bader charges", "method": {"name": "r²SCAN, with Bader's analysis of the density", "program": "our DFT code", "known_error": "In our tests on over 100 crystals, our DFT code's and VASP's mean charges of an element differed by 0.01 e in the median, and by about 0.3 e at most, in perchlorates, where our DFT code's match a calculation with all the electrons."}, "notes": ["A Bader charge is not an oxidation state: in a salt it's usually smaller, and in an alloy it also counts how the atoms share the space.", "Our own script averages the atoms' charges, and gives any maximum of the density on a bond between two like atoms of a non-metal or metalloid to those atoms.", "The remaining notes are on the crystal's structure and ground state.", "The gap in r²SCAN is typically 20 to 30% too narrow, by our tests."], "values": {"mean_charges_e": {"La": 2.23, "As": 1.7, "O": -1.31}, "mean_basin_volumes_Å3": {"La": 18.1, "As": 12.7, "O": 13.4}}, "structure": {"cell": {"a": 4.443, "b": 5.321, "c": 6.231, "beta": 105.59}, "sites": [["La", "2e", 0.1629, 0.25, 0.2966], ["As", "2e", 0.4224, 0.25, 0.8533], ["O", "2e", 0.8272, 0.25, 0.8799], ["O", "4f", 0.3072, 0.0031, 0.6581]], "relaxed_in": "r²SCAN", "starting_structure": "a calculated one from the Materials Project"}, "ground_state": {"method": "r²SCAN", "program": "our DFT code", "energy_above_hull_meV_per_atom": 0, "magnetic_order": "none"}, "run_times": {"this_property": ["Our DFT code, r²SCAN single point with Bader charges (10 atoms, 270 k-points): 13 s on 4 vCPUs (AMD EPYC)."]}}